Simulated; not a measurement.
{"formula": "Ho3PON4", "space_group": "I4/mcm", "property": "elastic stiffness", "method": {"name": "r²SCAN, from the stresses under strains of about 1% with the atoms relaxed, at 0 K", "program": "our DFT code", "known_error": "In our tests of r²SCAN on semiconductors and insulators without moments, the bulk modulus was typically 6% from the measured one (167 crystals), and the shear modulus 4%, mostly too high (57)."}, "notes": ["The constants are the independent ones, in Voigt's notation, with x along a and y in the plane of a and b.", "The first three moduli are a polycrystal's, as Hill's means of Reuss's and Voigt's bounds, and they give the sound speeds and the Debye temperature. The hydrostatic bulk modulus is a single crystal's, in the limit of zero pressure. The minimum conductivity is Cahill's estimate of what vibrations alone would carry in the same solid fully disordered, at high temperature, and isn't the crystal's.", "An elastically stable crystal can still have unstable vibrations.", "With 4f held in the core, any softening from those electrons' order or their response to a strain is left out. In our tests on 19 such crystals of trivalent lanthanides, eight of them elements, the bulk modulus was typically 4% from the measured one.", "The remaining notes are on the crystal's structure and ground state.", "Ho is calculated as trivalent, with its 4f electrons held in the core, so their moment and levels are left out. Its PAW file is pslibrary's, regenerated with an added f projector that was set by agreement with VASP.", "The gap in r²SCAN is usually too narrow, but the 4f levels that are left out, above all Pr's and Tb's, can really lie inside a wide gap, and make the real one narrower still."], "structure": {"cell": {"a": 6.302, "c": 10.531}, "sites": [["Ho", "4a", 0, 0, 0.25], ["Ho", "8h", 0.1747, 0.6747, 0], ["P", "4b", 0, 0.5, 0.25], ["O", "4c", 0, 0, 0], ["N", "16l", 0.142, 0.642, 0.3495]], "relaxed_in": "r²SCAN", "starting_structure": "a calculated one from the Open Quantum Materials Database"}, "values": {"bulk_modulus_GPa": 196, "shear_modulus_GPa": 131, "young_modulus_GPa": 321, "poisson_ratio": 0.23, "elastically_stable": true, "elastic_constants_GPa": {"C11": 330, "C12": 109, "C13": 127, "C33": 385, "C44": 154, "C66": 126}, "density_g_per_cm3": 9.49, "hydrostatic_bulk_modulus_GPa": 195, "bulk_modulus_bounds_GPa": [195, 197], "shear_modulus_bounds_GPa": [130, 132], "universal_anisotropy_index": 0.11, "bulk_over_shear_modulus": 1.49, "young_moduli_along_x_y_z_GPa": [273, 273, 312], "linear_compressibilities_along_x_y_z_per_TPa": [1.89, 1.89, 1.36], "longitudinal_sound_speed_km_per_s": 6.25, "transverse_sound_speed_km_per_s": 3.71, "mean_sound_speed_km_per_s": 4.11, "debye_temperature_K": 541, "minimum_lattice_thermal_conductivity_W_per_m_K": 1.5}, "ground_state": {"method": "r²SCAN", "program": "our DFT code", "energy_above_hull_meV_per_atom": 0, "magnetic_order_without_4f_moments": "none"}, "run_times": {"this_property": ["Our DFT code, r²SCAN relaxation in a fixed cell for the elastic constants, 5 runs (18 atoms, 5×5×5 k-mesh): from 13 s (3 steps) to 23 s (5 steps) on 16 vCPUs (AMD EPYC), summing to 84 s."]}}